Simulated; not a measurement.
{"formula": "PuRh2Au", "space_group": "P4/mmm", "property": "orbital make-up of the electronic states", "method": {"name": "r²SCAN, with Löwdin's projections of the states", "program": "our DFT code", "known_error": "In our tests on 61 crystals, our DFT code and VASP agreed within 0.05 eV on a centre and 1 point on a share nine times in ten, but another choice of orbitals often changes a share by 10 to 60% of itself, and typically moves a centre by 0.1 eV, or by 0.3 for an early metal's d and 0.7 for a metal's p."}, "notes": ["Our DFT code projects the states on free atoms' orbitals, made orthogonal by Löwdin's method, and our own script averages over energy, so counts and shares are approximate.", "A shell's centre is the mean energy of the middle 80% of its filled states, over all its element's atoms, and its marks are the means around their 10% and 90% points. Its count includes its share of the bonds, so a formally empty shell has one too.", "Energies are from the Fermi level, and states are counted down to −12 eV, or −17 for Pu 6d. A shell may have gaps between its marks, so its centre is a mean and needn't be a level. Weight in a distant band can pull a mark far out, and the centre too.", "In reality the 5f states of Pu are much changed by spin–orbit coupling and by correlation, which are left out, so their figures are only a rough guide.", "Densities of states are of both spins, and are converged to about 5%, except beside narrow peaks and in dips. Those at the Fermi level are averaged over about 0.1 eV, so beside a steep edge they take in its tail.", "The rest of the states lies in shells that aren't named, such as most elements' outer s, or in no orbital, as between the atoms. Most metals' empty p shells aren't projected on, so their neighbours' counts and shares take in part of that weight.", "The d shell of Pu is wide enough to take in part of the neighbours' states, so its weight in the filled states and at the Fermi level can be too high.", "These states are calculated without spin–orbit coupling, which would split Au 5d.", "The remaining notes are on the crystal's structure and ground state.", "A partly filled 5f shell has several states in r²SCAN, and a calculation can end in one that is up to 0.1 eV per atom above the lowest, with another gap and another ranking of the magnetic orders. In our tests, r²SCAN's volumes for metals with moments on plutonium ran from 6% too small to 10% too large.", "The ground state's moments on plutonium are the spins alone, without the orbital moments that spin–orbit coupling brings. The real moments on plutonium, and their order, may be quite different, and in many such metals they vanish.", "DFT can miss strong correlation in the 5f bands of plutonium, so the real states at the Fermi level may be quite different.", "r²SCAN can give a metal moments that are too large, or that the real one lacks, and can choose the wrong order."], "values": {"filled_shells": {"Pu 6d": {"electrons_per_atom": 2.8, "centre_eV": -3.23, "lower_mark_eV": -5.7, "upper_mark_eV": -0.8}, "Pu 5f": {"electrons_per_atom": 5.1, "centre_eV": -1.54, "lower_mark_eV": -3.0, "upper_mark_eV": -0.7}, "Rh 4d": {"electrons_per_atom": 8.3, "centre_eV": -2.13, "lower_mark_eV": -4.4, "upper_mark_eV": -0.6}, "Au 5d": {"electrons_per_atom": 9.5, "centre_eV": -4.87, "lower_mark_eV": -5.7, "upper_mark_eV": -2.4}}, "states_at_the_fermi_level_per_eV_per_atom": 0.83, "mean_states_per_eV_per_atom_in_ranges_from_the_fermi_level": {"−1.5 to 0 eV": 1.45, "−0.3 to 0 eV": 0.97, "0 to 0.3 eV": 1.1, "0 to 1.5 eV": 0.67}, "shares_at_the_fermi_level_percent": {"Rh 4d": 45, "Pu 5f": 29, "Pu 6d": 10, "Au 5d": 6, "the rest": 10}, "states_at_the_fermi_level_per_eV_per_atom_of_its_element": {"Pu 6d": 0.32, "Pu 5f": 0.97, "Rh 4d": 0.76, "Au 5d": 0.18}}, "structure": {"cell": {"a": 4.232, "c": 3.867}, "sites": [["Pu", "1a", 0, 0, 0], ["Rh", "2e", 0, 0.5, 0.5], ["Au", "1c", 0.5, 0.5, 0]], "relaxed_in": "r²SCAN", "starting_structure": "a calculated one from the Alexandria database"}, "ground_state": {"method": "r²SCAN", "program": "our DFT code", "energy_above_hull_meV_per_atom": 0, "magnetic_order": "ferromagnetic"}, "notes_on_the_results": {"notes": ["Within 1.5 eV of the Fermi level the density of states, per eV and atom and averaged over about 0.1 eV, is highest (2.61) at the lower end of that range. Within 1.5 eV of the Fermi level it is lowest (0.092) at +1.20 eV."]}, "run_times": {"this_property": ["Our DFT code, r²SCAN single point with density of states (4 atoms, 9×9×9 k-mesh, 4,352-point k-mesh for the density of states, spin-polarised): 1.9 min on 4 vCPUs (Intel Xeon)."]}}